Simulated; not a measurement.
{"formula": "K3Li3MgI8", "space_group": "R-3m", "property": "orbital make-up of the electronic states", "method": {"name": "r²SCAN+rVV10, with Löwdin's projections of the states", "program": "our DFT code", "known_error": "In our tests on 61 crystals, our DFT code and VASP agreed within 0.05 eV on a centre and 1 point on a share nine times in ten, but another choice of orbitals often changes a share by 10 to 60% of itself, and typically moves a centre by 0.1 eV, or by 0.3 for an early metal's d and 0.7 for a metal's p."}, "notes": ["Our DFT code projects the states on free atoms' orbitals, made orthogonal by Löwdin's method, and our own script averages over energy, so counts and shares are approximate.", "A shell's centre is the mean energy of the middle 80% of its filled states, over all its element's atoms, and its marks are the means around their 10% and 90% points. Its count includes its share of the bonds, so a formally empty shell has one too.", "Energies are from the valence-band top, and states are counted down to −17 eV. A shell may have gaps between its marks, so its centre is a mean and needn't be a level. Weight in a distant band can pull a mark far out, and the centre too.", "The shares of the highest filled and the lowest empty state are means over any states that are degenerate with them. Those within 0.3 eV can differ, since a flatter band nearby can outweigh that state.", "These states are calculated without spin–orbit coupling, which would split I 5p.", "The remaining notes are on the crystal's structure and ground state.", "The gap of a halide in r²SCAN+rVV10 is typically 25 to 35% too narrow, by our tests.", "With spin–orbit coupling a gap in r²SCAN+rVV10 is usually too narrow, so it needn't be nearer the real one than the gap without."], "caution": "Some of these results are doubtful; see the notes after them.", "structure": {"cell": {"a": 8.771, "c": 23.859}, "sites": [["K", "9d", 0.5, 0, 0.5], ["Li", "9e", 0.5, 0, 0], ["Mg", "3a", 0, 0, 0], ["I", "6c", 0, 0, 0.2639], ["I", "18h", 0.1636, 0.8364, 0.0681]], "relaxed_in": "r²SCAN+rVV10", "starting_structure": "a calculated one from the Alexandria database"}, "values": {"filled_shells": {"K 3p": {"electrons_per_atom": 6.0, "centre_eV": -12.71, "lower_mark_eV": -12.8, "upper_mark_eV": -12.6}, "I 5p": {"electrons_per_atom": 5.7, "centre_eV": -1.11, "lower_mark_eV": -2.2, "upper_mark_eV": -0.3}}, "shares_within_0.3_eV_of_the_valence_band_top_percent": {"I 5p": 99, "the rest": 1}, "shares_within_0.3_eV_of_the_conduction_band_bottom_percent": {"I 5p": 16, "the rest": 84}, "shares_of_the_highest_filled_state_percent": {"I 5p": 99, "the rest": 1}, "shares_of_the_lowest_empty_state_percent": {"I 5p": 14, "the rest": 86}}, "ground_state": {"method": "r²SCAN+rVV10", "program": "our DFT code", "energy_above_hull_meV_per_atom": 30, "magnetic_order": "none"}, "notes_on_the_results": {"notes": ["The highest energy at which K 3p holds most of the states is −12.64 eV, and the next band begins 0.90 eV above that.", "The rest of the states lies in shells that aren't named, such as most elements' outer s, or in no orbital, as between the atoms. At the conduction-band bottom it is so large that the named shells are a poor description. Most metals' empty p shells aren't projected on, so their neighbours' counts and shares take in part of that weight."]}, "run_times": {"this_property": ["Our DFT code, r²SCAN+rVV10 single point with density of states (15 atoms, 4×4×4 k-mesh, 8×8×8 k-mesh for the density of states): 70 s on 16 vCPUs (Intel Xeon)."]}}